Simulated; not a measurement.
{"property": "core-level binding energies and their shifts (XPS)", "surface": "Si(100)-(2×1), with one F on each dimer atom", "species": "SiH3(NSi2H6) (trisilylamine), after a reaction on the surface. It is split into FH8NSi3 (with F from the slab, with no bond to the surface) and H (bonded to the surface's Si). Within the adsorbate 1 Si–H bond opened. Within the slab 1 Si–F bond opened.", "structure_from": "r²SCAN+rVV10 in our DFT code relaxed it, after a search with a learned potential. That search was for the whole adsorbate and met this product on the way, so other products may lie lower, and the barrier to it wasn't calculated. In that functional it lies at -1.17 eV from the clean slab and the free adsorbate.", "series": ["Core levels of the products of the adsorption of the monoaminosilanes on Si(100)-(2×1), with one F on each dimer atom, changing the amino group", "Core levels of the products of the adsorption of SiH3(NSi2H6) on Si(100), changing how the surface is ended"], "slab": "The slab was cut from the bulk crystal, with 7 atomic layers and an H-capped back. The lowest 2 layers and their H are held. Here its cell has 59 Si, 25 H, 8 F and N in all, on 1.18 nm², which makes 0.85 of the added species per nm².", "definition": "A binding energy is the energy that takes one electron out of that atom's core shell, with the other electrons relaxed and the nuclei held, as in the main line of an X-ray photoelectron spectrum (XPS). It counts from the clean face's vacuum level, with the substrate's own lines held where they are on the clean face, as spectra are aligned in practice. A measured spectrum counts from the sample's Fermi level, and so lies several eV lower, so it's the distances between the lines here, the substrate's included, that compare with one. A shift is this line less the other, so that a positive one is a higher binding energy. Its initial-state part is the change in the depth of the shell's Kohn–Sham level without a hole, and its final-state part is the rest, which is negative where the hole is better screened. Satellites, multiplets and vibrations are left out.", "method": "Plane-wave PAW DFT in VASP 6.6.1, in r²SCAN, HSE06 and PBEsol, all on that one structure, with a cutoff of 450 eV, real-space projectors, Gaussian smearing of 0.05 eV, a shifted 2×2 mesh, and the Coulomb kernel cut off across the vacuum. The PAW files are Si_GW, H, F and N_GW. Each energy is the difference of two self-consistent total energies, with and without the hole (ΔSCF). The hole is spherical and has no spin, and the rest of the core is frozen. The runs have no spin. The electron leaves the slab. Our own classical correction turns the thin slab, with a hole in every cell, into a thick solid with one hole. It treats the hole as a charge in a layered dielectric (after Komsa and Pasquarello, Phys. Rev. Lett. 110, 095505, 2013), whose permittivity is the slab's own answer to a field in r²SCAN. With a hole the bands' fillings are held, with few or no empty bands, so VASP's warnings of too few bands and of their order are expected. The energy is minimised until a step gains under 3 meV, or for at most 16 steps (twice, if those still gain over 30), in PBEsol from the ground state's orbitals, and then in each other functional from the last one's. That aims at the state which grows out of the ground state, though where the hole pulls an empty level down, electrons can drift into it. HSE06 took one point of that mesh, plus r²SCAN's change from there to the whole mesh. Charges are Bader's, from critic2, and count the hole's own. They're only a rough guide to a shift, since a hole makes its atom's basin swell, and the border between two atoms of one element moves easily. So a species' gain of Bader electrons overstates what the hole draws from the slab, most of all where its atom is bonded to the surface. A bond here is a distance within about 0.4 Å of the sum of two covalent radii. For H that is 0.3 Å, so a line's fragment may be named without an H that bridges to the surface.", "scale": "The calculation gives only differences, so each functional is made to match one measured line of each element, which no shift depends on: Si 2p3/2 at 107.1 eV in SiH4 gas (our estimate from the 107.3 eV that Ozaki et al., 2016 give for Si 2p, which we take for the doublet's centre); N 1s at 405.52 eV in NH3 gas (as given by Jana and Herbert, 2023); F 1s at 694.31 eV in HF gas (as given by Beach, 1985).", "known_errors": "Our lab check was on bare and ended faces of Si, Ge, diamond and SiC, small organic molecules on Si and Ge, and bare III–V faces. r²SCAN missed 31 measured shifts between two lines of one element in one sample by 0.12 eV on average, or 25% of their mean size (HSE06 by 0.12 eV and PBEsol by 0.14 eV), and by 0.6 at most, and had the right sign in 24 of the 25 of 0.2 eV or more. It missed 6 distances between lines of unlike elements by 0.17 eV on average, or 0.06% (HSE06 by 0.16 eV and PBEsol by 0.24 eV), and by 0.3 at most. In a change of those from one species or surface to another it missed by 0.23 eV, or 25% of the changes' mean size. That met our own marks. It had no case like this one, with such a species on this sort of substrate, so these values' errors may be larger. On the molecules by which we chose the PAW files, r²SCAN's shifts differed on average from those of all-electron PySCF, whose whole core relaxes, by 0.18 eV for Si (7%; 6 molecules; 0.11 eV in the final-state part alone), 0.04 eV for N (1%; 8 molecules; 0.02 eV in the final-state part alone) and 0.03 eV for F (3%; 8 molecules; 0.01 eV in the final-state part alone). In tests on a few insulators and semiconductors, a line moved by 0.03 eV on average and 0.16 at most with the holes twice as far apart, at the same coverage (21 holes, in PBEsol); by 0.03 eV on average and 0.10 at most with a thicker slab (9 holes, in PBEsol); by 0.01 eV on average and 0.08 at most with a finer k-mesh (15 holes, in PBEsol); by 0.03 eV on average and 0.13 at most with a cutoff of 600 eV and exact projectors (9 holes, in r²SCAN). No shift of a surface species from a free molecule was checked against measurements, and such a one also has the error of the face's vacuum level. The lines are for this coverage, and include the field of the species in the other cells. In three PBEsol tests outside metals, a quarter of the coverage moved a line by 0.14 to 0.37 eV, or 14 to 27% of the species' change to the vacuum level. A line also depends on its structure: bonds 0.02 Å shorter moved one molecule's Hf 4f by 0.22 eV.", "substrate": {"about": "Its own lines are of a hole on one atom near the clean slab's middle, which is only 6 Å under its outermost atoms, moved by their initial-state shifts to the mean of that element's atoms there.", "binding_energy_eV": {"Si 2p3/2": {"r²SCAN": 105.54, "HSE06": 105.72, "PBEsol": 105.63}}, "standard_deviation_of_those_atoms'_levels_in_r²SCAN_eV": {"Si": 0.11}, "electronic_permittivity_in_the_slab's_middle_in_r²SCAN": 11.2, "change_of_the_vacuum_level_from_the_clean_face's_in_r²SCAN_eV": -0.67}, "lines": [{"line": "Si 2p3/2", "atom": "Si1", "which_is": "Si in H8NSi3, bonded to 2 H and N, and to F of the surface", "atoms_like_it_with_itself": 1, "bond_lengths_ang": {"H": [1.47, 1.47], "N": [1.71], "surface F": [1.62]}, "height_over_the_clean_face's_outermost_heavy_atom_ang": 1.5, "binding_energy_eV": {"r²SCAN": 107.7, "HSE06": 107.76, "PBEsol": 107.53}, "shifts": [{"from": "the substrate's own line", "eV": {"r²SCAN": 2.16, "HSE06": 2.04, "PBEsol": 1.89}, "initial-state_part_in_r²SCAN_eV": -0.1, "final-state_part_in_r²SCAN_eV": 2.26}, {"from": "free SiH3(NSi2H6)'s Si bonded to 3 H and N", "eV": {"r²SCAN": 0.55, "HSE06": 0.61, "PBEsol": 0.42}, "initial-state_part_in_r²SCAN_eV": 1.54, "final-state_part_in_r²SCAN_eV": -0.99}], "in_r²SCAN": {"bader_charge_without_and_with_the_hole_e": [2.91, 2.53], "species'_gain_of_bader_electrons_with_the_hole": 0.18, "correction_for_the_hole's_images_already_included_eV": 3.17}}, {"line": "N 1s", "atom": "N2", "which_is": "N in H8NSi3, bonded to 3 Si", "atoms_like_it_with_itself": 1, "bond_lengths_ang": {"Si": [1.71, 1.75, 1.75]}, "height_over_the_clean_face's_outermost_heavy_atom_ang": 2.0, "binding_energy_eV": {"r²SCAN": 403.69, "HSE06": 403.73, "PBEsol": 403.78}, "shifts": [{"from": "free SiH3(NSi2H6)'s N bonded to 3 Si", "eV": {"r²SCAN": -0.18, "HSE06": -0.14, "PBEsol": -0.23}, "initial-state_part_in_r²SCAN_eV": 0.99, "final-state_part_in_r²SCAN_eV": -1.17}], "in_r²SCAN": {"bader_charge_without_and_with_the_hole_e": [-2.31, -1.72], "species'_gain_of_bader_electrons_with_the_hole": 0.09, "correction_for_the_hole's_images_already_included_eV": 3.22}}, {"line": "Si 2p3/2", "atom": "Si3", "which_is": "Si in H8NSi3, bonded to 3 H and N", "atoms_like_it_with_itself": 2, "bond_lengths_ang": {"H": [1.48, 1.48, 1.49], "N": [1.75]}, "height_over_the_clean_face's_outermost_heavy_atom_ang": 2.0, "binding_energy_eV": {"r²SCAN": 106.84, "HSE06": 106.88, "PBEsol": 106.75}, "shifts": [{"from": "the substrate's own line", "eV": {"r²SCAN": 1.3, "HSE06": 1.16, "PBEsol": 1.11}, "initial-state_part_in_r²SCAN_eV": -0.8, "final-state_part_in_r²SCAN_eV": 2.1}, {"from": "free SiH3(NSi2H6)'s Si bonded to 3 H and N", "eV": {"r²SCAN": -0.31, "HSE06": -0.27, "PBEsol": -0.36}, "initial-state_part_in_r²SCAN_eV": 0.84, "final-state_part_in_r²SCAN_eV": -1.15}], "in_r²SCAN": {"bader_charge_without_and_with_the_hole_e": [2.73, 2.1], "species'_gain_of_bader_electrons_with_the_hole": 0.07, "range_of_the_like_atoms'_initial-state_shifts_from_this_one_eV": [0.0, 0.06], "correction_for_the_hole's_images_already_included_eV": 3.22}}, {"line": "F 1s", "atom": "F4", "which_is": "surface F bonded to Si of the species", "atoms_like_it_with_itself": 1, "bond_lengths_ang": {"species Si": [1.62]}, "height_over_the_clean_face's_outermost_heavy_atom_ang": -0.1, "binding_energy_eV": {"r²SCAN": 691.9, "HSE06": 691.84, "PBEsol": 691.76}, "in_r²SCAN": {"bader_charge_without_and_with_the_hole_e": [-0.87, -0.05], "correction_for_the_hole's_images_already_included_eV": 2.93}}, {"line": "Si 2p3/2", "atom": "Si5", "which_is": "surface Si bonded to H and 3 Si", "atoms_like_it_with_itself": 1, "bond_lengths_ang": {"H": [1.48], "Si": [2.35, 2.35, 2.41]}, "height_over_the_clean_face's_outermost_heavy_atom_ang": -1.5, "binding_energy_eV": {"r²SCAN": 105.62, "HSE06": 105.78, "PBEsol": 105.66}, "shifts": [{"from": "the substrate's own line", "eV": {"r²SCAN": 0.07, "HSE06": 0.06, "PBEsol": 0.03}, "initial-state_part_in_r²SCAN_eV": -0.18, "final-state_part_in_r²SCAN_eV": 0.25}], "in_r²SCAN": {"bader_charge_without_and_with_the_hole_e": [0.72, -0.71], "correction_for_the_hole's_images_already_included_eV": 2.51}}], "agreement_of_the_functionals": {"shifts_whose_sign_they_agree_on": 5, "shifts_whose_sign_they_disagree_on": 0, "other_shifts_within_0.1_eV_of_zero_in_one_or_more": 1, "their_mean_span": "0.14 eV, or 19% of the shifts' mean size"}, "clean_face's_top_atoms'_binding_energies_in_r²SCAN_eV": ["F bonded to Si, 0.0 Å deep: 691.65", "Si bonded to F and 3 Si, 1.5 Å deep: 106.64", "Si bonded to 4 Si, 2.7 Å deep: 105.44"], "structure": {"about": "In Å, with z along the outward normal. The atoms with lines are numbered, and the rest of the species and the slab's nearest atoms follow.", "cell_ang": [[10.872, 0.0, 0.0], [0.0, 10.872, 0.0], [0.0, 0.0, 25.0]], "atoms": ["Si1 0.00 0.00 0.00", "N2 -0.38 -1.59 0.52", "Si3 -2.00 -2.24 0.46", "F4 0.14 0.01 -1.61", "Si5 0.69 -3.24 -3.00", "H -2.34 -2.68 -0.92", "H -2.98 -1.23 0.90", "H -2.04 -3.42 1.36", "Si 0.91 -2.65 1.04", "H 1.11 -2.58 2.50", "H 0.56 -4.04 0.67", "H 2.16 -2.25 0.35", "H -1.07 0.94 0.35", "H 1.32 0.39 0.54", "H 0.31 -2.89 -1.61", "Si -1.10 -4.16 -4.21", "Si 1.61 -1.44 -4.19", "Si 2.40 -4.94 -3.01", "F -2.73 -10.77 -1.49", "F 3.08 -0.14 -1.48", "F 0.09 -7.99 -1.47", "F -2.40 -5.57 -1.49", "F -5.36 -2.62 -1.49", "Si -1.21 -9.48 -4.18", "F 2.80 -5.34 -1.50", "Si -3.05 -10.39 -3.02", "Si -0.31 -7.66 -2.99", "Si 2.92 -2.73 -5.68", "Si 0.19 -5.47 -5.68"]}, "run_times": ["the ground state of a slab in VASP, in PBEsol and then r²SCAN, with its answer to a field (93 atoms): 519 s on 16 vCPUs (AMD EPYC).", "the ground state of a slab in VASP, in PBEsol and then r²SCAN and then HSE06 (93 atoms): 647 s on 16 vCPUs (AMD EPYC).", "a core hole of a slab in VASP, in PBEsol and then r²SCAN, 5 runs (93 atoms): 280 to 379 s each on 16 vCPUs (AMD EPYC, Intel Xeon).", "a core hole of a slab in VASP, in PBEsol and then r²SCAN and then HSE06, 5 runs (93 atoms): 514 to 2,243 s each on 16 vCPUs (AMD EPYC, Intel Xeon)."]}